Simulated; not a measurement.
{"formula": "Cs2Te4O9", "space_group": "I-42d", "property": "electric field gradients and quadrupole couplings", "method": {"name": "r²SCAN", "program": "dft", "known_error": "In our tests on 74 crystals, 83 quadrupole couplings of various elements lay typically 10% from the measured ones, and within 25% four times in five, though small ones can be far off."}, "notes": ["The gradients are for atoms at rest. Vzz is the tensor's principal value of largest size. A coupling is the size of eQVzz/h, for the isotope's tabulated quadrupole moment Q (Stone, IAEA, INDC(NDS)-0833, 2021). A site's number counts its element's sites in the structure's order.", "Spin–orbit coupling is left out, which can move the gradients at and beside Te. In our tests it moved some heavy elements' by next to nothing, and Bi's in Bi₂Se₃ by over half.", "The remaining notes are on the crystal's structure and ground state.", "The gap in r²SCAN is typically 20 to 30% too narrow, by our tests."], "values": {"sites": {"Cs1": {"Vzz_1e21_V_per_m2": -8.14, "asymmetry": 0.56, "isotope": "133Cs", "quadrupole_coupling_size_MHz": 0.675, "highest_NQR_line_MHz": 0.14}, "Cs2": {"Vzz_1e21_V_per_m2": 6.59, "asymmetry": 0.45, "isotope": "133Cs", "quadrupole_coupling_size_MHz": 0.547, "highest_NQR_line_MHz": 0.115}, "Te1": {"Vzz_1e21_V_per_m2": -55.6, "asymmetry": 0.23}, "Te2": {"Vzz_1e21_V_per_m2": -50.2, "asymmetry": 0.56}, "O1": {"Vzz_1e21_V_per_m2": 12.4, "asymmetry": 0.33, "Vzz_axis": "at right angles to c", "isotope": "17O", "quadrupole_coupling_size_MHz": 7.66, "highest_NQR_line_MHz": 2.25}, "O2": {"Vzz_1e21_V_per_m2": 12.3, "asymmetry": 0.23, "Vzz_axis": "towards a neighbouring Te", "isotope": "17O", "quadrupole_coupling_size_MHz": 7.61, "highest_NQR_line_MHz": 2.26}, "O3": {"Vzz_1e21_V_per_m2": 10.0, "asymmetry": 0.57, "Vzz_axis": "at 21° to its shortest bond (to Te)", "isotope": "17O", "quadrupole_coupling_size_MHz": 6.21, "highest_NQR_line_MHz": 1.77}, "O4": {"Vzz_1e21_V_per_m2": 11.7, "asymmetry": 0.41, "Vzz_axis": "towards a neighbouring Te", "isotope": "17O", "quadrupole_coupling_size_MHz": 7.22, "highest_NQR_line_MHz": 2.1}, "O5": {"Vzz_1e21_V_per_m2": 12.3, "asymmetry": 0.13, "Vzz_axis": "towards a neighbouring Te", "isotope": "17O", "quadrupole_coupling_size_MHz": 7.59, "highest_NQR_line_MHz": 2.27}}}, "structure": {"cell": {"a": 10.8, "c": 20.615}, "sites": [["Cs", "8c", 0, 0, 0.2455], ["Cs", "8d", 0.2803, 0.25, 0.125], ["Te", "16e", 0.1108, 0.1341, 0.4283], ["Te", "16e", 0.1212, 0.1247, 0.9381], ["O", "8c", 0, 0, 0.398], ["O", "16e", 0.0039, 0.7015, 0.7661], ["O", "16e", 0.0544, 0.2147, 0.3482], ["O", "16e", 0.0658, 0.1714, 0.0207], ["O", "16e", 0.1739, 0.7144, 0.0527]], "relaxed_in": "r²SCAN", "starting_structure": "a calculated one from the Materials Project"}, "ground_state": {"method": "r²SCAN", "program": "dft", "energy_above_hull_meV_per_atom": 0, "magnetic_order": "none"}, "notes_on_the_results": {"notes": ["By Löwdin's projections, O1's p orbital along the axis of Vzz holds 1.45 electrons, and the two across it 1.80 each on average; O2's p orbital along the axis of Vzz holds 1.44 electrons, and the two across it 1.78 each on average; O5's p orbital along the axis of Vzz holds 1.44 electrons, and the two across it 1.79 each on average. These counts move charge from anions to cations, so they compare only between sites with like neighbours, and to about 0.03 electron. In our tests such counts followed large changes of a gradient, but not always those of about 10%."]}, "run_times": {"this_property": ["r²SCAN single point with electric field gradients (60 atoms, 32 k-points): 71 s on 16 vCPUs (Intel Xeon).", "r²SCAN single point (60 atoms, 32 k-points): 2.1 min on 16 vCPUs (Intel Xeon).", "Together these used 52 vCPU-minutes."]}}